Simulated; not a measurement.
{"formula": "Sc2ZrPd4Si4", "space_group": "Immm", "property": "electric field gradients and quadrupole couplings", "method": {"name": "r²SCAN", "program": "our DFT code", "known_error": "In our tests on 74 crystals, 83 quadrupole couplings of various elements lay typically 10% from the measured ones, and within 25% four times in five, though small ones can be far off."}, "notes": ["The gradients are for atoms at rest. Vzz is the tensor's principal value of largest size. A coupling is the size of eQVzz/h, for the isotope's tabulated quadrupole moment Q (Stone, IAEA, INDC(NDS)-0833, 2021). A site's number counts its element's sites in the structure's order.", "The gradient at Pd is what is left of large parts that cancel. In our repeats of gradients over 0.3 × 10²¹ V/m² that passed our other checks, our DFT code's and VASP's sizes differed by over a quarter at 3 of 36 sites of Pd and 12 of 55 of Pt."], "caution": "Some of these results are doubtful; see the notes after them.", "values": {"sites": {"Sc": {"Vzz_1e21_V_per_m2": 0.98, "asymmetry": 0.42, "Vzz_axis": "along b", "isotope": "45Sc", "quadrupole_coupling_size_MHz": 5.2, "highest_NQR_line_MHz": 1.09}, "Zr": {"Vzz_1e21_V_per_m2": -2.83, "asymmetry": 0.45, "isotope": "91Zr", "quadrupole_coupling_size_MHz": 12.0, "highest_NQR_line_MHz": 3.48}, "Pd": {"Vzz_1e21_V_per_m2": -3.91, "asymmetry": 0.26, "isotope": "105Pd", "quadrupole_coupling_size_MHz": 62.5, "highest_NQR_line_MHz": 18.5}, "Si1": {"Vzz_1e21_V_per_m2": 2.99, "asymmetry": 0.14}, "Si2": {"Vzz_1e21_V_per_m2": -1.49, "asymmetry": 0.58}}}, "structure": {"cell": {"a": 3.951, "b": 6.804, "c": 13.137}, "sites": [["Sc", "4i", 0, 0, 0.378], ["Zr", "2b", 0, 0.5, 0.5], ["Pd", "8l", 0, 0.2025, 0.1742], ["Si", "4g", 0, 0.3127, 0], ["Si", "4j", 0.5, 0, 0.2177]], "relaxed_in": "r²SCAN", "starting_structure": "a calculated one from the Open Quantum Materials Database"}, "ground_state": {"method": "r²SCAN", "program": "our DFT code", "energy_above_hull_meV_per_atom": 7, "magnetic_order": "none"}, "notes_on_the_results": {"notes": ["At Zr, Pd, Si1 and Si2, a coarser mesh of k-points may change the gradient by up to a quarter, or by 0.04 × 10²¹ V/m² where it is small."]}, "run_times": {"this_property": ["Our DFT code, r²SCAN single point with electric field gradients (11 atoms, 1,080 k-points): 13 s on 16 vCPUs (AMD EPYC).", "Our DFT code, r²SCAN single point with electric field gradients (11 atoms, 540 k-points): 23 s on 4 vCPUs (AMD EPYC).", "Together these used 5.0 vCPU-minutes."]}}